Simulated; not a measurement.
{"material": "amorphous SiO₂/largely crystalline HfO₂ with an oxide layer of Mo, at 10.9×10¹⁴ cations/cm²", "family": "thinner and thicker dipole layers between amorphous silica and largely crystalline hafnia", "design": {"dopant": "Mo", "codopant": null, "share": 50, "cations": 12}, "added_cations_1e14_per_cm2": {"Mo": 10.88}, "method": "Learned potentials made this structure. NEP89 quenched the two films, and PET-MAD relaxed them, and then, with every mass set to 25 u, melted the middle of the stack at 5000 K, held it at 3200 K for 4.5 ps, cooled it to 1400 K in 9 ps and then to 100 K, and relaxed it. r²SCAN at 500 eV (PAW, Γ point, dipole correction) then relaxed it for up to 12 steps, towards 0.12 eV/Å. Atoms tagged 0 stayed where the potentials put them, and those tagged 2 moved as one body. The undoped stacks' and crystalline oxides' values were calculated beforehand in the DFT code, with the same PAW files. A threshold shift is the vacuum step of a blank, which is the same stack with a layer of HfO₂, less this stack's. The blank's layer has as many cations as this one. What HSE06 adds to the blank is taken from a blank with eight. No cell was tested for whether bonds still join the silica to the hafnia.", "check_against_measurements": "At this dose the method failed its check. With La, Al and Y, mean shifts from the blank were 0.37 V off, where predicting no shift gives 0.29, though the three came out in the measured order. From the stack with no layer, which wasn't the check's zero, they were 0.20 V off. The measured values were interpolated or scaled from other doses, and the other elements and quantities are unchecked at this one. No measured shift was compared for Mo.", "limits": "There is no silicon channel, gate metal or fixed charge, and the layer was put at the interface by hand. The potentials have no explicit long-range electrostatics. PET-MAD's energies favour large dipoles more than r²SCAN's do, so it probably exaggerates differences between layers. The slab's free faces can set its gap. The melt's height is fixed by an assumed volume for each oxide, which the added thickness mostly repeats.", "note": "This is one small glass. Its step scatters from glass to glass by 0.6 to 1.2 V, depending on the layer, so only the mean of many is a prediction. A state's shares are as the DFT code divides it among the atoms, and another division would give other shares.", "zero_of_the_shifts": "The blank only adds HfO₂ to HfO₂, which should shift nothing, yet its vacuum step lies 0.41 ± 0.05 V from that of the stack with no layer, for an unknown cause. So the zero of these shifts is unsure by about that much, and those from the blank were mostly more negative than the measured ones.", "threshold_shift_of_all_cells_V": {"mean": -0.455, "standard_error": 0.092, "cells": 126, "mean_from_the_stack_with_no_layer": -0.041}, "r2SCAN": {"vacuum_step_hafnia_less_silica_eV": -2.16, "slab_gap_eV": 2.118, "highest_filled_state_shares": {"O": 0.97, "Si": 0.02, "Hf": 0.0, "Mo": 0.02}, "lowest_empty_state_shares": {"O": 0.39, "Si": 0.0, "Hf": 0.03, "Mo": 0.58}, "threshold_shift_V": 0.304, "largest_force_left_eV_per_angstrom": 0.094, "dopants": {"Mo": {"effective_coordination_number": 4.44, "oxygen_bond_angstrom": 1.818, "share_of_its_oxygens_on_Si": 0.2, "share_of_its_oxygens_on_Hf": 0.39}}, "Si_O_Si_bridges": 43, "oxygens_on_one_Si": 10, "O_O_bonds": 0}, "structure_from_the_learned_potentials": {"cell_angstrom": [10.5, 10.5, 33.0], "elements": "O O Si O O Si O Si Si O O O Si O O O O O O O O O O Si O O O O O Si Si O Si Si O O O O Si O O O O Si Si O Si Si Si O O Si Si O Si O O O Si O O O Si O Si O O Si O O O Si O O Hf O O O Hf O Hf O O O O O O Hf O O Hf O O O O O Hf O Hf O Hf O Hf O Hf Hf O Hf Hf Hf O Hf O O Hf O O Hf O Hf O Hf O O O O O O O O Hf Hf O Hf O O O O Hf O Hf O O O Mo O Mo O O O Mo O O O Mo O O O O Mo O O O O O Mo Mo O O O O O O O O O Mo O Mo O O O Mo O O Mo Mo O O O O O", "tags": "101110010000011110111100011001100101111000100010100000101101001000011010121221211211122112111121122211222212222121212122112212211112111222211212111111111111111111111111111111111111111111111111", "positions_angstrom": [[4.768, 4.327, 17.287], [4.267, 9.809, 8.859], [1.34, 0.881, 11.786], [9.768, 8.54, 13.3], [10.413, 0.106, 11.811], [1.011, 0.326, 6.812], [6.202, 9.382, 6.938], [5.524, 1.559, 12.112], [4.406, 6.244, 7.28], [1.91, 1.123, 5.71], [3.037, 5.492, 7.671], [6.726, 3.792, 5.251], [10.164, 8.204, 6.699], [1.231, 6.557, 9.919], [8.311, 0.18, 13.62], [2.41, 0.071, 12.745], [8.933, 3.259, 11.644], [7.624, 4.59, 7.669], [2.799, 9.085, 10.66], [4.571, 2.875, 12.084], [0.935, 2.354, 12.315], [2.045, 0.929, 10.291], [8.337, 10.475, 7.929], [10.288, 6.881, 9.24], [7.386, 8.302, 8.978], [1.86, 4.031, 9.401], [6.56, 7.482, 11.383], [5.408, 3.419, 7.532], [9.9, 5.67, 8.234], [3.58, 9.716, 11.963], [5.651, 7.54, 12.744], [10.489, 1.35, 7.517], [3.357, 1.663, 6.237], [1.783, 5.155, 10.596], [8.288, 2.269, 6.597], [0.515, 4.807, 11.546], [3.151, 5.14, 11.428], [10.477, 2.562, 15.975], [7.811, 8.032, 10.513], [9.252, 4.658, 5.747], [2.946, 2.609, 7.518], [0.332, 9.541, 6.086], [4.378, 8.563, 12.73], [2.288, 4.052, 7.846], [7.985, 3.82, 6.279], [8.599, 2.178, 9.233], [7.837, 2.794, 10.528], [4.647, 9.438, 7.318], [2.739, 10.176, 9.432], [0.233, 6.815, 6.064], [1.908, 10.267, 8.036], [6.268, 4.406, 8.522], [8.918, 1.454, 7.835], [4.84, 5.424, 5.915], [10.38, 3.598, 12.355], [10.433, 8.205, 8.313], [10.293, 9.218, 17.365], [6.757, 3.925, 9.984], [7.622, 9.087, 7.592], [9.119, 7.063, 10.37], [4.16, 0.255, 6.465], [5.475, 5.844, 8.489], [9.158, 9.865, 12.496], [4.175, 7.852, 7.071], [10.364, 5.351, 6.702], [8.543, 8.26, 6.539], [1.026, 4.237, 6.845], [9.736, 3.922, 15.417], [6.511, 5.877, 15.869], [4.233, 2.712, 5.321], [6.87, 1.709, 11.223], [5.255, 3.833, 5.936], [8.247, 7.563, 23.827], [6.657, 0.75, 27.689], [6.986, 2.574, 23.639], [6.66, 4.25, 27.699], [1.406, 0.748, 27.69], [7.599, 0.457, 21.415], [2.701, 9.491, 27.32], [4.157, 4.123, 20.22], [4.461, 4.165, 22.289], [9.427, 2.498, 25.93], [5.281, 1.11, 24.034], [3.339, 2.343, 22.383], [0.792, 6.62, 19.149], [9.098, 7.75, 27.742], [6.705, 5.997, 25.737], [1.743, 2.597, 23.662], [5.582, 4.194, 24.073], [6.702, 9.5, 25.732], [1.673, 6.088, 23.565], [2.686, 0.632, 23.944], [5.731, 7.701, 24.11], [0.298, 5.902, 22.083], [6.706, 2.506, 25.735], [8.01, 0.792, 23.874], [9.605, 4.28, 22.4], [1.454, 5.994, 25.737], [2.704, 2.494, 27.323], [6.658, 7.751, 27.691], [6.991, 5.961, 23.588], [0.244, 0.735, 23.9], [7.953, 9.497, 27.316], [4.174, 9.493, 25.93], [0.04, 0.748, 26.216], [7.954, 2.496, 27.32], [4.387, 8.12, 20.419], [7.954, 5.997, 27.322], [2.702, 5.992, 27.325], [0.039, 7.747, 26.216], [3.847, 7.744, 27.747], [2.29, 7.575, 20.264], [3.852, 4.242, 27.749], [7.225, 8.184, 21.497], [5.288, 7.744, 26.219], [0.944, 8.342, 21.717], [4.176, 5.994, 25.937], [7.279, 9.334, 23.531], [1.405, 7.744, 27.692], [0.043, 4.247, 26.22], [2.845, 4.392, 23.58], [1.491, 9.296, 23.531], [9.098, 0.744, 27.741], [9.425, 9.498, 25.924], [10.238, 4.114, 13.904], [3.846, 0.739, 27.743], [1.456, 2.504, 25.736], [1.596, 9.374, 19.382], [0.354, 4.275, 24.088], [0.286, 10.26, 15.152], [4.426, 7.789, 22.544], [5.293, 4.246, 26.224], [2.886, 7.785, 23.93], [6.276, 8.132, 19.745], [3.061, 9.575, 22.159], [4.178, 2.497, 25.936], [1.452, 9.495, 25.733], [9.102, 4.245, 27.743], [5.288, 0.744, 26.217], [8.159, 4.243, 23.9], [9.45, 7.568, 22.081], [1.409, 4.247, 27.698], [8.31, 5.806, 21.941], [9.426, 5.997, 25.933], [0.159, 0.871, 16.628], [0.295, 7.688, 24.081], [4.096, 0.589, 22.676], [6.568, 7.898, 14.033], [9.323, 8.559, 19.96], [4.705, 0.305, 11.505], [6.288, 1.067, 20.354], [9.25, 9.545, 22.74], [2.91, 6.412, 21.799], [6.0, 6.052, 19.301], [4.147, 4.445, 13.075], [3.304, 6.407, 18.749], [2.719, 4.365, 13.954], [6.297, 9.833, 15.662], [8.554, 7.929, 15.771], [6.536, 3.945, 16.17], [9.95, 0.904, 18.433], [10.038, 4.94, 16.68], [5.274, 4.003, 14.443], [0.412, 2.559, 22.192], [8.532, 0.769, 16.117], [6.237, 7.661, 15.945], [0.28, 5.003, 18.47], [4.464, 0.847, 20.845], [6.277, 2.107, 16.086], [8.136, 3.742, 15.19], [6.681, 8.002, 17.694], [0.714, 7.275, 15.377], [8.515, 2.53, 22.118], [4.564, 7.731, 15.999], [1.776, 0.878, 17.072], [5.903, 2.729, 21.947], [4.548, 5.166, 18.833], [1.683, 4.074, 18.383], [10.381, 9.685, 19.096], [9.844, 4.324, 19.763], [7.339, 4.132, 17.634], [8.242, 9.399, 11.265], [7.108, 0.712, 15.061], [6.25, 10.111, 19.284], [5.033, 6.08, 12.947], [10.06, 8.466, 15.127], [9.512, 0.957, 22.383], [5.434, 5.982, 22.232], [10.251, 0.422, 20.883], [5.439, 9.672, 22.611], [6.68, 2.332, 19.332], [5.966, 1.262, 13.64]]}, "structure_after_r2SCAN": {"cell_angstrom": [10.5, 10.5, 33.0], "elements": "O O Si O O Si O Si Si O O O Si O O O O O O O O O O Si O O O O O Si Si O Si Si O O O O Si O O O O Si Si O Si Si Si O O Si Si O Si O O O Si O O O Si O Si O O Si O O O Si O O Hf O O O Hf O Hf O O O O O O Hf O O Hf O O O O O Hf O Hf O Hf O Hf O Hf Hf O Hf Hf Hf O Hf O O Hf O O Hf O Hf O Hf O O O O O O O O Hf Hf O Hf O O O O Hf O Hf O O O Mo O Mo O O O Mo O O O Mo O O O O Mo O O O O O Mo Mo O O O O O O O O O Mo O Mo O O O Mo O O Mo Mo O O O O O", "tags": "101110010000011110111100011001100101111000100010100000101101001000011010121221211211122112111121122211222212222121212122112212211112111222211212111111111111111111111111111111111111111111111111", "positions_angstrom": [[4.554, 3.927, 16.792], [4.267, 9.809, 8.859], [1.342, 0.771, 11.748], [9.875, 8.343, 13.097], [10.433, -0.034, 11.664], [1.011, 0.326, 6.812], [6.202, 9.382, 6.938], [5.502, 1.329, 12.052], [4.406, 6.244, 7.28], [1.91, 1.123, 5.71], [3.037, 5.492, 7.671], [6.726, 3.792, 5.251], [10.164, 8.204, 6.699], [1.216, 6.523, 9.95], [8.401, -0.013, 13.539], [2.398, -0.078, 12.697], [8.848, 3.135, 11.643], [7.624, 4.59, 7.669], [2.715, 8.992, 10.569], [4.475, 2.608, 12.035], [0.873, 2.224, 12.3], [2.111, 0.904, 10.298], [8.337, 10.475, 7.929], [10.288, 6.881, 9.24], [7.386, 8.302, 8.978], [1.834, 3.984, 9.384], [6.484, 7.312, 11.236], [5.408, 3.419, 7.532], [9.9, 5.67, 8.234], [3.524, 9.518, 11.897], [5.582, 7.315, 12.59], [10.489, 1.35, 7.517], [3.357, 1.663, 6.237], [1.71, 5.086, 10.566], [8.288, 2.269, 6.597], [0.444, 4.682, 11.476], [3.087, 4.99, 11.405], [10.595, 2.293, 15.641], [7.774, 7.932, 10.478], [9.252, 4.658, 5.747], [2.946, 2.609, 7.518], [0.332, 9.541, 6.086], [4.259, 8.275, 12.603], [2.288, 4.052, 7.846], [7.985, 3.82, 6.279], [8.599, 2.178, 9.233], [7.767, 2.721, 10.501], [4.647, 9.438, 7.318], [2.742, 10.152, 9.408], [0.233, 6.815, 6.064], [1.908, 10.267, 8.036], [6.268, 4.406, 8.522], [8.918, 1.454, 7.835], [4.84, 5.424, 5.915], [10.314, 3.469, 12.28], [10.433, 8.205, 8.313], [10.221, 8.946, 16.9], [6.72, 3.892, 9.989], [7.622, 9.087, 7.592], [9.106, 7.001, 10.358], [4.16, 0.255, 6.465], [5.475, 5.844, 8.489], [9.223, 9.695, 12.394], [4.175, 7.852, 7.071], [10.364, 5.351, 6.702], [8.543, 8.26, 6.539], [1.026, 4.237, 6.845], [9.634, 3.549, 15.223], [6.648, 5.524, 15.508], [4.233, 2.712, 5.321], [6.792, 1.597, 11.118], [5.255, 3.833, 5.936], [8.015, 7.11, 23.314], [6.404, 0.291, 27.15], [6.73, 2.118, 23.108], [6.407, 3.79, 27.16], [1.153, 0.289, 27.15], [7.415, 0.004, 20.861], [2.448, 9.031, 26.781], [3.922, 3.675, 19.698], [4.204, 3.705, 21.761], [9.174, 2.039, 25.391], [5.02, 0.66, 23.5], [3.086, 1.9, 21.853], [0.49, 6.137, 18.838], [8.846, 7.291, 27.202], [6.452, 5.537, 25.198], [1.496, 2.148, 23.127], [5.325, 3.717, 23.529], [6.449, 9.041, 25.193], [1.424, 5.634, 23.047], [2.422, 0.187, 23.386], [5.503, 7.251, 23.576], [0.059, 5.461, 21.582], [6.453, 2.047, 25.196], [7.751, 0.33, 23.344], [9.357, 3.836, 21.831], [1.201, 5.535, 25.198], [2.451, 2.035, 26.784], [6.405, 7.292, 27.152], [6.763, 5.51, 23.046], [-0.03, 0.306, 23.408], [7.7, 9.037, 26.777], [3.921, 9.033, 25.391], [-0.213, 0.289, 25.677], [7.701, 2.037, 26.781], [4.172, 7.653, 19.922], [7.701, 5.538, 26.783], [2.45, 5.533, 26.786], [-0.214, 7.288, 25.677], [3.594, 7.285, 27.208], [2.109, 7.136, 19.77], [3.599, 3.783, 27.21], [7.048, 7.763, 20.995], [5.035, 7.285, 25.68], [0.737, 7.892, 21.228], [3.923, 5.535, 25.398], [7.043, 8.87, 23.004], [1.153, 7.285, 27.153], [-0.21, 3.788, 25.681], [2.604, 3.948, 23.049], [1.279, 8.839, 23.014], [8.845, 0.285, 27.202], [9.172, 9.039, 25.385], [10.136, 4.044, 13.795], [3.593, 0.28, 27.204], [1.203, 2.045, 25.197], [1.477, 8.955, 18.929], [0.112, 3.818, 23.547], [0.343, 10.018, 14.801], [4.191, 7.338, 22.031], [5.04, 3.787, 25.684], [2.653, 7.33, 23.424], [6.111, 7.713, 19.261], [2.842, 9.114, 21.637], [3.926, 2.038, 25.397], [1.199, 9.036, 25.194], [8.849, 3.786, 27.204], [5.035, 0.285, 25.678], [7.898, 3.792, 23.346], [9.235, 7.138, 21.566], [1.156, 3.788, 27.159], [8.07, 5.388, 21.411], [9.173, 5.538, 25.394], [0.271, 0.579, 16.268], [0.057, 7.24, 23.554], [3.859, 0.144, 22.12], [6.543, 7.704, 13.83], [9.192, 8.203, 19.466], [4.71, 0.05, 11.472], [6.068, 0.628, 19.848], [9.03, 9.102, 22.253], [2.672, 5.959, 21.295], [5.655, 5.688, 18.783], [4.081, 4.232, 12.927], [2.956, 5.954, 18.222], [2.741, 4.175, 13.926], [6.481, 9.477, 15.548], [8.662, 7.417, 15.4], [6.425, 3.543, 15.872], [10.076, 0.611, 18.095], [9.771, 4.542, 16.523], [5.314, 3.71, 14.256], [0.159, 2.072, 21.673], [8.598, 0.565, 15.994], [6.387, 7.271, 15.71], [-0.002, 4.508, 18.265], [4.218, 0.403, 20.314], [6.196, 1.722, 16.006], [8.078, 3.16, 14.996], [6.996, 7.568, 17.438], [0.858, 6.979, 15.104], [8.27, 2.065, 21.624], [4.723, 7.311, 15.975], [1.88, 0.542, 16.737], [5.655, 2.236, 21.403], [4.25, 4.753, 18.324], [1.402, 3.583, 18.169], [10.28, 9.35, 18.685], [9.554, 3.814, 19.572], [7.095, 3.923, 17.381], [8.176, 9.278, 11.263], [7.17, 0.426, 14.963], [5.945, 9.671, 18.786], [5.05, 5.821, 12.843], [10.155, 8.131, 14.92], [9.272, 0.51, 21.892], [5.198, 5.522, 21.707], [10.075, -0.047, 20.428], [5.21, 9.218, 22.072], [6.516, 1.854, 18.806], [5.996, 0.986, 13.551]]}, "run_times": ["melt and quench of 2 cells with the learned potential PET-MAD, 64 runs (192 atoms): 2,609 to 7,186 s each on 4 vCPUs (AMD EPYC, Intel Xeon).", "r²SCAN relaxation, 127 runs (192 atoms): 134 to 1,825 s each on 16 vCPUs (AMD EPYC, Intel Xeon).", "HSE06 single point, 4 runs (192 atoms): 673 to 874 s each on 16 vCPUs (AMD EPYC)."]}